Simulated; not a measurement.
{"formula": "CsTl(SO4)2", "space_group": "P-3", "property": "orbital make-up of the electronic states", "method": {"name": "r²SCAN, with Löwdin's projections of the states", "program": "our DFT code", "known_error": "In our tests on 61 crystals, our DFT code and VASP agreed within 0.05 eV on a centre and 1 point on a share nine times in ten, but another choice of orbitals often changes a share by 10 to 60% of itself, and typically moves a centre by 0.1 eV, or by 0.3 for an early metal's d and 0.7 for a metal's p."}, "notes": ["Our DFT code projects the states on free atoms' orbitals, made orthogonal by Löwdin's method, and our own script averages over energy, so counts and shares are approximate.", "A shell's centre is the mean energy of the middle 80% of its filled states, over all its element's atoms, and its marks are the means around their 10% and 90% points. Its count includes its share of the bonds, so a formally empty shell has one too.", "What a shell has below the lowest energy that is counted, as in the 2s bands of N, O and F, is left out, so its count can be short.", "Energies are from the valence-band top, and states are counted down to −12 eV, or −17 for Cs 5p and Tl 6s. A shell may have gaps between its marks, so its centre is a mean and needn't be a level. Weight in a distant band can pull a mark far out, and the centre too.", "The shares of the highest filled and the lowest empty state are means over any states that are degenerate with them. Those within 0.3 eV can differ, since a flatter band nearby can outweigh that state.", "The rest of the states lies in shells that aren't named, such as most elements' outer s, or in no orbital, as between the atoms. Most metals' empty p shells aren't projected on, so their neighbours' counts and shares take in part of that weight.", "The empty d shell of Cs isn't projected on, so the other atoms' shares take in part of that weight.", "These states are calculated without spin–orbit coupling, which would split Cs 5p and Tl 6p.", "The remaining notes are on the crystal's structure and ground state.", "The gap in r²SCAN is typically 20 to 30% too narrow, by our tests."], "values": {"filled_shells": {"Cs 5p": {"electrons_per_atom": 6.0, "centre_eV": -5.28, "lower_mark_eV": -5.8, "upper_mark_eV": -4.3}, "Tl 6s": {"electrons_per_atom": 0.7, "centre_eV": -6.48, "lower_mark_eV": -9.5, "upper_mark_eV": -2.0}, "Tl 6p": {"electrons_per_atom": 0.7, "centre_eV": -5.47, "lower_mark_eV": -8.8, "upper_mark_eV": -2.0}, "S 3p": {"electrons_per_atom": 1.2, "centre_eV": -5.76, "lower_mark_eV": -7.7, "upper_mark_eV": -3.4}, "O 2p": {"electrons_per_atom": 4.9, "centre_eV": -2.6, "lower_mark_eV": -6.9, "upper_mark_eV": -0.2}}, "shares_within_0.3_eV_of_the_valence_band_top_percent": {"O 2p": 97, "the rest": 2}, "shares_within_0.3_eV_of_the_conduction_band_bottom_percent": {"Tl 6s": 54, "O 2p": 30, "S 3p": 3, "the rest": 13}, "shares_of_the_highest_filled_state_percent": {"O 2p": 98, "the rest": 2}, "shares_of_the_lowest_empty_state_percent": {"Tl 6s": 49, "O 2p": 28, "the rest": 23}}, "structure": {"cell": {"a": 5.01, "c": 9.06}, "sites": [["Cs", "1a", 0, 0, 0], ["Tl", "1b", 0, 0, 0.5], ["S", "2d", "1/3", "2/3", 0.2943], ["O", "2d", "1/3", "2/3", 0.1339], ["O", "6g", 0.0583, 0.3806, 0.3497]], "relaxed_in": "r²SCAN", "starting_structure": "a calculated one, made by putting other elements into a structure from the Materials Project or the Crystallography Open Database and relaxing it with the learned potential PET-OMat"}, "ground_state": {"method": "r²SCAN", "program": "our DFT code", "energy_above_hull_meV_per_atom": 0, "magnetic_order": "none"}, "notes_on_the_results": {"notes": ["The highest energy at which Cs 5p holds most of the states is −4.85 eV, with no empty range between that and the next filled states."]}, "run_times": {"this_property": ["Our DFT code, r²SCAN single point with density of states (12 atoms, 108 k-points, 1,014-point k-mesh for the density of states): 6 s on 16 vCPUs (AMD EPYC)."]}}